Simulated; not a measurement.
{"formula": "CsGaCr2O8", "space_group": "P-3m1", "property": "band gap", "method": {"name": "HSE06, without phonons or spin–orbit coupling, but for the values that name the coupling", "program": "dft", "known_error": "We have no test on chromates, and in our tests on 35 oxides of other early transition metals with wide gaps, HSE06 lay 1.0 eV above the measured edge of absorption on average."}, "notes": ["The chromate ion also absorbs light below this gap, by an excitation within the ion, so the gap is no edge of absorption."], "caution": "The crystal's structure or ground state is in some doubt; see the notes after the results.", "structure": {"cell": {"a": 5.42, "c": 8.063}, "sites": [["Cs", "1a", 0, 0, 0], ["Ga", "1b", 0, 0, 0.5], ["Cr", "2d", "1/3", "2/3", 0.2923], ["O", "2d", "1/3", "2/3", 0.0939], ["O", "6i", 0.1664, 0.8336, 0.3558]], "relaxed_in": "r²SCAN", "starting_structure": "a guess, made by putting other elements into a known structure and scaling its cell"}, "values": {"band_gap_eV": 3.87, "gap_type": "indirect", "valence_top_at": "Γ", "conduction_bottom_at": "M", "least_direct_gap_eV": 3.93, "least_direct_gap_at": "Γ", "band_gap_with_spin_orbit_eV": 3.87}, "ground_state": {"method": "r²SCAN", "program": "dft", "energy_above_hull_meV_per_atom": 8, "band_gap_eV": 2.8, "magnetic_order": "none"}, "notes_on_the_results": {"notes": ["Spin–orbit coupling doesn't change the gap in r²SCAN on this structure, and so is taken not to change HSE06's.", "The remaining notes are on the crystal's structure and ground state.", "The crystal's relaxation moved far from the starting structure.", "The crystal lies 8 meV per atom above another structure of this formula, one from Alexandria in space group P-3."]}, "run_times": {"this_property": ["HSE06 single point with band energies (12 atoms, 75 k-points, bands at 5 k-points): 30 s on 16 vCPUs (Intel Xeon).", "r²SCAN+SOC single point with band energies (12 atoms, 75 k-points, with a search for the band edges over many further k-points): 10 s on 16 vCPUs (Intel Xeon).", "Together these used 11 vCPU-minutes.", "Of these, the runs added for a study of the band edges with spin–orbit coupling (methods run: r²SCAN+SOC) used 2.7 vCPU-minutes.", "A calculation may also rest on runs that weren't added for it."]}}